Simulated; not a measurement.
{"formula": "CaMgSi2O6", "space_group": "C2/c", "property": "electric field gradients and quadrupole couplings", "method": {"name": "r²SCAN", "program": "dft", "known_error": "In our tests on 74 crystals, 83 quadrupole couplings of various elements lay typically 10% from the measured ones, and within 25% four times in five, though small ones can be far off."}, "notes": ["The gradients are for atoms at rest. Vzz is the tensor's principal value of largest size. A coupling is the size of eQVzz/h, for the isotope's tabulated quadrupole moment Q (Stone, IAEA, INDC(NDS)-0833, 2021). A site's number counts its element's sites in the structure's order.", "The remaining notes are on the crystal's structure and ground state.", "The gap in r²SCAN is typically 20 to 30% too narrow, by our tests."], "structure": {"cell": {"a": 10.012, "b": 9.699, "c": 5.505, "beta": 110.84}, "sites": [["Ca", "4e", 0, 0.107, 0.25], ["Mg", "4e", 0, 0.7601, 0.25], ["Si", "8f", 0.1996, 0.417, 0.1987], ["O", "8f", 0.1143, 0.2751, 0.1114], ["O", "8f", 0.1272, 0.096, 0.6861], ["O", "8f", 0.1547, 0.4882, 0.4315]], "relaxed_in": "r²SCAN", "starting_structure": "a calculated one from the Materials Project"}, "values": {"sites": {"Ca": {"Vzz_1e21_V_per_m2": 2.96, "asymmetry": 0.26, "isotope": "43Ca", "quadrupole_coupling_size_MHz": 2.92, "highest_NQR_line_MHz": 0.621}, "Mg": {"Vzz_1e21_V_per_m2": -3.72, "asymmetry": 0.16, "Vzz_axis": "towards a neighbouring O", "isotope": "25Mg", "quadrupole_coupling_size_MHz": 17.9, "highest_NQR_line_MHz": 5.34}, "Si": {"Vzz_1e21_V_per_m2": -3.2, "asymmetry": 0.21}, "O1": {"Vzz_1e21_V_per_m2": 4.9, "asymmetry": 0.51, "isotope": "17O", "quadrupole_coupling_size_MHz": 3.03, "highest_NQR_line_MHz": 0.869}, "O2": {"Vzz_1e21_V_per_m2": 4.92, "asymmetry": 0.54, "isotope": "17O", "quadrupole_coupling_size_MHz": 3.04, "highest_NQR_line_MHz": 0.869}, "O3": {"Vzz_1e21_V_per_m2": 9.58, "asymmetry": 0.15, "isotope": "17O", "quadrupole_coupling_size_MHz": 5.93, "highest_NQR_line_MHz": 1.77}}}, "measured": ["Measured: field gradient asymmetry 0.75 (for Mg, by magic-angle-spinning NMR, on a powder).", "Measured: quadrupole coupling 2.1 MHz (for Mg, for ²⁵Mg, by magic-angle-spinning NMR, on a powder)."], "ground_state": {"method": "r²SCAN", "program": "dft", "energy_above_hull_meV_per_atom": 80, "magnetic_order": "none"}, "notes_on_the_results": {"notes": ["The remaining notes are on the crystal's structure and ground state.", "The crystal lies 80 meV per atom above another structure of this formula, a measured one (COD 1000007) in space group C2/c too but with its atoms arranged differently."]}, "run_times": {"this_property": ["r²SCAN single point with electric field gradients (20 atoms, 168 k-points): 8 s on 16 vCPUs (AMD EPYC)."]}}